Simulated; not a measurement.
{"formula": "LaPd4In2", "space_group": "I4/mmm", "property": "phonon-limited electrical resistivity", "method": {"name": "Harmonic phonons and their coupling to the electrons by linear response in r²SCAN, without spin–orbit coupling, and then the Boltzmann equation, whose result our own script scales to the converged plasma energy", "program": "dft", "known_error": "In our tests it gave 0.35 to 1.6 times the measured resistivities of 37 compounds, and typically 0.85 times."}, "notes": ["The mesh of phonons stands for a supercell 11 Å wide. The electrons' smearing of 0.4 eV, with which the phonons were calculated, can hide a weak charge-density wave. For the sums over the Fermi surface, the phonons and their coupling were interpolated onto a much denser mesh.", "The resistivity that is given without an axis is the inverse of the conductivity's mean over directions, the mean free path is a mean too, and the plasma energy a root mean square.", "In our tests on 20 superconductors, λ in r²SCAN was typically 1.5 times the value inferred from experiment."], "structure": {"cell": {"a": 6.85, "c": 5.748}, "sites": [["La", "2a", 0, 0, 0], ["Pd", "8h", 0.2987, 0.2987, 0], ["In", "4d", 0, 0.5, 0.25]], "relaxed_in": "r²SCAN", "starting_structure": "a calculated one from the Alexandria database"}, "values": {"resistivity_300K_microohm_cm": 16, "resistivity_by_axis_300K_microohm_cm": {"a": 15, "c": 17}, "resistivity_rise_300K_percent_per_K": 0.34, "resistivity_77K_microohm_cm": 3.2, "resistivity_of_8nm_wire_along_best_of_three_axes_300K_microohm_cm": 26, "current_weighted_mean_free_path_300K_nm": 9.1, "drude_lifetime_300K_fs": 11, "electronic_thermal_conductivity_by_wiedemann_franz_300K_W_per_m_K": 47, "plasma_energy_eV": 5.2, "plasma_energy_by_axis_eV": {"a": 5.3, "c": 5.2}, "root_mean_square_fermi_speed_1e6_m_per_s": 0.68, "states_of_both_spins_at_fermi_level_per_eV_per_atom": 0.44, "electron_phonon_coupling_lambda": 0.38, "transport_electron_phonon_coupling": 0.39, "phonon_energy_below_which_half_of_the_transport_coupling_lies_meV": 9.4, "phonon_energy_below_which_half_of_the_resistivity_at_77K_lies_meV": 8.9}, "ground_state": {"method": "r²SCAN", "program": "dft", "energy_above_hull_meV_per_atom": 0, "magnetic_order": "none"}, "notes_on_the_results": {"notes": ["In μΩ cm, the resistivity is 1207 times the transport coupling, λ_tr, over the square of the plasma energy in eV, times 0.98 for how fully 300 K excites the phonons, and times 0.93 for the rest: the current favours the states that scatter least, and the bands change within kT of the Fermi level. The rise with temperature and the value at 77 K are by Ziman's formula, which at 77 K lay 10 to 80% above the full Boltzmann equation in our tests.", "The wire is a square one along a, the best of three directions at right angles, whose walls scatter every electron diffusely. Wires in other directions may differ: in our two tests on cubic metals, they gave up to 7% more in NiAl, and about twice as much in ReO₃.", "The mean free path isn't scaled to the converged plasma energy, and its convergence with the mesh for the Fermi surface wasn't checked. With an eighth of the points on the mesh for the Fermi surface, the resistivity comes out 2% lower, and changes by up to 2% along single directions, and the wire's differs by 1%. The density of states on the mesh for the Fermi surface is 4% above the converged one, so λ is probably about as much too high. The figure that is given for the states at the Fermi level is the converged one, and not the mesh's. The phonons' own mesh wasn't refined."]}, "run_times": {"this_property": ["r²SCAN single point, 2 runs (7 atoms): 5 s (4×4×4 k-mesh) and 16 s (9×9×9 k-mesh) on 4 vCPUs (Intel Xeon 6975P-C).", "r²SCAN relaxation (7 atoms, 7×7×7 k-mesh, 4 steps): 6 s on 4 vCPUs (AMD EPYC 9R45).", "r²SCAN DFPT electron–phonon coupling with its ground state, Boltzmann resistivity and Eliashberg equations (7 atoms, 6×6×6 k-mesh, 2×2×2 q-mesh, 16×16×16 fine k- and q-mesh): 19 min on 16 vCPUs (Intel Xeon).", "Together these used 5.1 vCPU-hours."]}}